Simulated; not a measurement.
{"title": "The residual resistivity of Al3Sc (L12) with Sc on sites of Al, 12.0 for each 100 of all its sites, which is 16% of its Al sites", "composition, at.%": {"Sc": 37.0, "Al": 63.0}, "the perfect crystal": "Al3Sc (L12), Pm-3m (221)", "series": ["The residual resistivity of Al3Sc (L12) with Sc on sites of Al", "The residual resistivity of Al3Sc (L12) with defects, about 12 for each 100 of all the crystal's sites", "The residual resistivity of aluminides with the other element on sites of Al, about 12 for each 100 of all the crystal's sites"], "method": "The Kubo–Greenwood formula, summed by our own script on the levels and velocities of plane-wave PAW DFT in VASP 6.6.1, in r²SCAN, PBEsol and LDA, all on structures that PBEsol relaxed at 400 eV on 2×2×2 k-points. Each method has one self-consistent run on each cell, on 8 other inequivalent k-points, at 400 eV, with a Gaussian smearing of 0.1 eV and the PBE PAW datasets Al and Sc_sv. The runs have no spin, and no moments were tried. A periodic cell conducts perfectly by itself, so each one's conductivity, as a mean over directions, was summed with an added scattering rate η of 0.1 to 0.5 eV (a Lorentzian's half width), and fitted to 1/(ρ + aη) + cη. The result is the cells' mean ρ, and the extrapolation is our own. The atoms are at rest, so it leaves out phonons, as well as grain boundaries, surfaces, spin–orbit coupling and localisation beyond the cell.", "structures found by": "Three supercells of different shapes each had 52 Sc and 156 Al sites. In each, 25 random Al atoms were replaced by Sc. Each cell was shaken and relaxed on the learned potential PET-MAD, and PBEsol then relaxed its atoms and its cell. The disorder is frozen in, and wasn't annealed. We didn't calculate whether the crystal would hold so much, or would hold it in this form, so a real film may instead have other defects, clusters or a second phase.", "our tests": "We compared about 680 of our results with about 3 defects for each 100 sites, in PBEsol, with the dilute limit by another method and program, which they needn't match exactly. In hosts with ample carriers, about 530 defects with no spin gave a median of 0.99 times that limit, with four fifths between 0.78 and 1.22 times, and all between 0.3 and 2.5. Another 70 weak scatterers, whose limit is under 5 µΩ·cm, gave 0.8 to 2.3 times, and 34 that were run with spin 0.2 to 1.9. In semimetals and other hosts with few carriers, 46 gave 0.1 to 3.3 times. That leaves out the cases that we call unresolved and ten whose guests lay in another place, and no larger amount was compared. The functionals share these errors, so their spread is no bound on them.", "lab check": "This method narrowly passed its lab check on crystals. r²SCAN (or PBEsol, for three with moments) was off by a factor of 1.32 on average, where our limit for passing is 1.35, against the measured residual resistivities of 21 crystals with 2 to 26% of vacancies or solutes. It gave 0.6 to 1.3 times the measured value, but 3.5 times for one nitride whose perfect crystal is unstable. It put in the right order all ten pairs that differ only in amount, and whose measured values differ by over 20%. None had interstitials or exchanged atoms, and none was of NiAl, TiN, Ru, Mo, Rh or Ir.", "results": {"r²SCAN": {"the residual resistivity, in µΩ·cm": 121, "the same from each cell alone, µΩ·cm": [121, 120, 121], "the same from η of 0.2 to 0.6 eV, µΩ·cm": 123, "the same for the perfect crystal, which should give zero, µΩ·cm": 0.2, "states at the Fermi level, per eV and atom": 0.57, "the perfect crystal's states there": 0.29}, "PBEsol": {"the residual resistivity, in µΩ·cm": 119, "the same from each cell alone, µΩ·cm": [118, 120, 121], "the same from η of 0.2 to 0.6 eV, µΩ·cm": 121, "the same for the perfect crystal, which should give zero, µΩ·cm": 0.3, "states at the Fermi level, per eV and atom": 0.64, "the perfect crystal's states there": 0.31}, "LDA": {"the residual resistivity, in µΩ·cm": 121, "the same from each cell alone, µΩ·cm": [120, 122, 123], "the same from η of 0.2 to 0.6 eV, µΩ·cm": 123, "the same for the perfect crystal, which should give zero, µΩ·cm": 0.3, "states at the Fermi level, per eV and atom": 0.65, "the perfect crystal's states there": 0.31}}, "the methods' range, as % of their mean": 2, "the resistivity over the number of defects for each 100 of all the sites, µΩ·cm": {"r²SCAN": 10, "PBEsol": 9.9, "LDA": 10}, "each element's rough share of the states at the Fermi level within the atoms' spheres, in r²SCAN, %": {"Sc": 87, "Al": 13}, "the relaxed cells, in PBEsol": {"density, g/cm³": 3.08, "the perfect crystal's density, g/cm³": 3.09, "swelling over the perfect crystal with as many sites, % by volume (unsure by 0.5 points or more)": 6.9, "the largest principal strain of any cell against the perfect crystal, at equal volumes, % (unsure by up to 2 points)": 0.2, "rms move of the atoms from their sites, Å": 0.1, "shortest and typical distance from an atom of the first element to the nearest of the second, Å": {"Sc–Sc": [2.87, 2.99], "Sc–Al": [2.8, 2.87], "Al–Al": [2.78, 2.88]}}, "the first cell": {"vectors, Å": [[-0.015, 8.343, -12.529], [0.009, 12.493, 8.338], [16.66, 0.0, 0.02]], "atoms, Å": [["Al", 0.04, 10.45, -10.46], ["Al", 2.08, 8.37, -10.47], ["Al", 2.09, 2.13, 0.07], ["Al", 16.61, 6.24, -2.07], ["Al", 2.12, 4.09, -2.12], ["Al", 2.07, 6.26, -4.1], ["Al", 0.07, 6.21, 2.05], ["Al", 2.1, 4.19, 2.05], ["Al", 16.64, 10.4, -6.3], ["Al", 2.07, 8.25, -6.32], ["Al", 2.07, 10.41, -8.42], ["Al", 2.09, 8.3, -2.09], ["Al", 16.64, 10.37, 2.19], ["Al", 2.08, 10.38, 0.08], ["Al", 0.21, 10.49, 6.27], ["Al", 2.15, 16.68, -6.26], ["Al", 2.14, 10.44, 4.24], ["Al", 0.03, 14.54, -6.26], ["Al", 2.09, 12.54, -6.28], ["Al", 2.13, 14.58, -8.29], ["Al", 2.04, 12.55, -2.08], ["Al", 2.08, 14.58, -4.16], ["Al", 16.65, 14.63, 2.15], ["Al", 2.11, 12.49, 2.17], ["Al", 2.06, 14.64, -0.05], ["Al", 16.63, 2.12, -2.08], ["Al", 2.12, 14.62, 4.15], ["Al", 16.63, 18.74, -2.15], ["Al", 2.05, 16.6, -2.08], ["Al", 2.1, 18.81, -4.18], ["Al", 16.63, 6.24, -6.29], ["Al", 4.17, 10.42, -10.44], ["Al", 6.25, 8.37, -10.48], ["Al", 6.31, 2.08, -0.02], ["Al", 6.29, 4.11, -2.08], ["Al", 6.27, 6.26, -4.27], ["Al", 4.18, 6.27, 2.03], ["Al", 6.27, 4.18, 2.07], ["Al", 6.23, 6.23, 0.06], ["Al", 6.25, 8.29, -6.29], ["Al", 6.21, 10.46, -8.44], ["Al", 3.99, 10.42, -2.07], ["Al", 6.26, 8.46, -2.05], ["Al", 6.16, 10.43, -4.22], ["Al", 4.19, 10.4, 2.15], ["Al", 6.23, 8.32, 2.1], ["Al", 6.29, 10.42, 0.13], ["Al", 4.2, 10.46, 6.27], ["Al", 6.33, 16.72, -6.22], ["Al", 6.25, 10.42, 4.21], ["Al", 4.19, 14.56, -6.27], ["Al", 6.22, 12.48, -6.27], ["Al", 6.27, 6.21, 4.13], ["Al", 4.14, 14.55, -2.09], ["Al", 4.19, 14.61, 2.09], ["Al", 6.27, 12.52, 2.06], ["Al", 6.25, 14.54, -0.02], ["Al", 4.28, 2.1, -2.11], ["Al", 6.26, 12.49, 6.27], ["Al", 6.32, 14.6, 4.17], ["Al", 4.2, 18.75, -2.12], ["Al", 6.23, 16.71, -2.11], ["Al", 6.23, 18.78, -4.18], ["Al", 4.2, 6.23, -6.34], ["Al", 6.26, 4.19, -6.28], ["Al", 6.26, 6.26, -8.37], ["Al", 8.32, 10.44, -10.51], ["Al", 10.36, 8.41, -10.43], ["Al", 10.36, 2.15, -0.02], ["Al", 8.29, 6.26, -2.07], ["Al", 10.38, 4.22, -2.1], ["Al", 10.39, 6.28, -4.18], ["Al", 8.32, 6.21, 2.08], ["Al", 10.39, 4.17, 2.04], ["Al", 10.37, 6.22, -0.02], ["Al", 8.19, 10.42, -6.3], ["Al", 10.41, 10.42, -8.4], ["Al", 8.39, 10.39, -1.97], ["Al", 10.37, 8.28, -2.07], ["Al", 10.44, 10.37, -4.04], ["Al", 8.35, 10.41, 2.08], ["Al", 10.39, 8.28, 2.06], ["Al", 10.41, 10.39, 0.04], ["Al", 8.36, 10.44, 6.25], ["Al", 10.38, 10.44, 4.15], ["Al", 10.39, 12.39, -6.25], ["Al", 10.31, 6.2, 4.11], ["Al", 8.32, 14.51, -2.06], ["Al", 10.46, 12.44, -2.02], ["Al", 8.3, 14.6, 2.08], ["Al", 10.39, 12.46, 2.13], ["Al", 10.42, 14.61, 0.0], ["Al", 8.33, 2.12, -2.1], ["Al", 10.34, 12.59, 6.25], ["Al", 8.27, 18.81, -2.08], ["Al", 10.44, 16.59, -2.07], ["Al", 10.41, 18.79, -4.1], ["Al", 8.35, 6.31, -6.32], ["Al", 10.38, 4.27, -6.29], ["Al", 12.44, 10.5, -10.44], ["Al", 14.57, 8.35, -10.48], ["Al", 14.54, 2.11, 0.01], ["Al", 12.46, 6.23, -2.08], ["Al", 14.54, 4.18, -2.07], ["Al", 14.53, 6.25, -4.18], ["Al", 12.41, 6.22, 2.03], ["Al", 14.57, 4.27, 2.09], ["Al", 14.56, 6.22, -0.05], ["Al", 12.54, 10.4, -6.3], ["Al", 14.53, 8.32, -6.28], ["Al", 12.51, 10.38, -2.0], ["Al", 14.58, 8.32, -2.06], ["Al", 14.63, 10.35, -4.17], ["Al", 14.58, 10.36, 0.07], ["Al", 14.49, 16.59, -6.25], ["Al", 12.47, 14.51, -6.19], ["Al", 14.55, 12.47, -6.29], ["Al", 14.59, 14.52, -8.23], ["Al", 14.58, 12.32, -1.98], ["Al", 14.56, 14.56, -4.32], ["Al", 12.52, 14.63, 2.11], ["Al", 14.57, 12.49, 2.18], ["Al", 14.58, 14.53, 0.2], ["Al", 12.44, 2.17, -2.08], ["Al", 14.52, 12.64, 6.27], ["Al", 14.57, 14.62, 4.2], ["Al", 12.57, 18.79, -2.13], ["Al", 14.59, 16.81, -2.16], ["Al", 12.44, 6.32, -6.27], ["Al", 14.57, 4.22, -6.21], ["Al", 14.57, 6.29, -8.35], ["Sc", 0.03, 0.11, 0.02], ["Sc", 16.57, 4.2, -4.1], ["Sc", 16.6, 4.11, -0.01], ["Sc", 2.13, 6.19, -0.12], ["Sc", 16.63, 8.34, -8.39], ["Sc", 16.56, 8.22, -4.2], ["Sc", 0.04, 10.44, -2.06], ["Sc", 2.03, 10.31, -4.3], ["Sc", 16.63, 8.29, -0.02], ["Sc", 2.09, 8.3, 2.17], ["Sc", 0.08, 8.25, 4.33], ["Sc", 0.06, 12.56, -8.37], ["Sc", 16.62, 12.51, -4.26], ["Sc", 16.42, 14.5, -2.08], ["Sc", 0.05, 12.51, 0.17], ["Sc", 0.04, 12.59, 4.17], ["Sc", 2.19, 12.68, 6.27], ["Sc", 0.07, 16.65, -4.27], ["Sc", 16.55, 16.64, 0.0], ["Sc", 2.08, 4.21, -6.23], ["Sc", 2.08, 6.24, -8.43], ["Sc", 4.23, 8.38, -12.47], ["Sc", 4.28, 4.15, -4.19], ["Sc", 4.31, 6.26, -2.1], ["Sc", 4.26, 4.05, 0.04], ["Sc", 4.23, 8.33, -8.47], ["Sc", 4.14, 10.4, -6.37], ["Sc", 4.24, 8.28, -4.19], ["Sc", 4.27, 8.43, 0.03], ["Sc", 4.26, 8.31, 4.26], ["Sc", 4.15, 12.54, -8.46], ["Sc", 4.1, 12.51, -4.19], ["Sc", 6.19, 12.37, -1.99], ["Sc", 6.28, 14.58, -4.12], ["Sc", 4.1, 12.49, 0.12], ["Sc", 4.29, 12.53, 4.12], ["Sc", 4.13, 16.72, -4.18], ["Sc", 4.28, 16.63, -0.06], ["Sc", 8.31, 0.01, 0.0], ["Sc", 8.26, 4.25, -4.19], ["Sc", 8.31, 4.19, 0.0], ["Sc", 8.21, 8.42, -8.43], ["Sc", 10.37, 8.46, -6.23], ["Sc", 8.26, 8.37, -4.09], ["Sc", 8.31, 8.29, 0.04], ["Sc", 8.26, 8.36, 4.06], ["Sc", 10.34, 16.62, -6.25], ["Sc", 8.31, 12.42, -8.46], ["Sc", 8.3, 14.5, -6.29], ["Sc", 8.35, 12.28, -4.12], ["Sc", 10.39, 14.47, -4.1], ["Sc", 8.38, 12.49, 0.09], ["Sc", 8.24, 12.47, 4.16], ["Sc", 10.37, 14.68, 4.07], ["Sc", 8.3, 16.82, -4.07], ["Sc", 8.25, 16.63, -0.02], ["Sc", 10.4, 6.25, -8.44], ["Sc", 12.39, 0.16, 0.05], ["Sc", 12.53, 4.24, -4.16], ["Sc", 12.47, 4.18, -0.01], ["Sc", 12.53, 8.38, -8.42], ["Sc", 14.6, 10.49, -8.41], ["Sc", 12.53, 8.33, -4.07], ["Sc", 12.42, 8.24, -0.07], ["Sc", 12.53, 10.36, 2.17], ["Sc", 14.62, 8.17, 2.15], ["Sc", 12.4, 8.12, 4.19], ["Sc", 12.37, 10.45, 6.24], ["Sc", 14.6, 10.42, 4.35], ["Sc", 12.41, 12.56, -8.39], ["Sc", 12.57, 12.33, -4.16], ["Sc", 12.68, 14.52, -2.03], ["Sc", 12.46, 12.48, 0.1], ["Sc", 12.43, 12.65, 4.19], ["Sc", 12.52, 16.65, -4.13], ["Sc", 14.61, 18.84, -4.35], ["Sc", 12.59, 16.69, 0.05]]}, "run_times": ["relaxations with the learned potential PET-MAD, and not DFT, 4 runs (208 atoms): 33 to 47 s each on 4 vCPUs (AMD EPYC).", "PBEsol relaxation, in VASP, 4 runs (208 atoms): 578 to 3,239 s each on 32 vCPUs (AMD EPYC).", "r²SCAN single point with optical matrix elements, in VASP, 6 runs (208 atoms): 1,644 to 6,158 s each on 32 vCPUs (AMD EPYC, Intel Xeon).", "PBEsol single point with optical matrix elements, in VASP, 6 runs (208 atoms): 1,026 to 2,576 s each on 32 vCPUs (AMD EPYC, Intel Xeon).", "LDA single point with optical matrix elements, in VASP, 6 runs (208 atoms): 1,323 to 3,634 s each on 32 vCPUs (AMD EPYC, Intel Xeon)."]}